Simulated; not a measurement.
{"formula": "GdY2As3", "space_group": "P-3m1", "property": "band gap", "method": {"name": "HSE06, without phonons or spin–orbit coupling", "program": "dft", "known_error": "In our tests HSE06 closed several narrow gaps, of up to 0.3 eV, and an optical one of 0.75 eV. A zero can also be false where the real crystal has a lower symmetry."}, "notes": ["The run keeps the crystal's symmetry, so it could miss a gap that needs orbitals or charges to order.", "The remaining notes are on the crystal's structure and ground state.", "r²SCAN can choose the wrong magnetic order in a metal."], "caution": "The crystal's structure or ground state is in some doubt; see the notes after the results.", "values": {"band_gap_eV": 0.0}, "structure": {"cell": {"a": 4.133, "c": 10.127}, "sites": [["Gd", "1a", 0, 0, 0], ["Y", "2d", "1/3", "2/3", 0.3345], ["As", "1b", 0, 0, 0.5], ["As", "2d", "1/3", "2/3", 0.8314]], "relaxed_in": "r²SCAN", "starting_structure": "a calculated one from the Open Quantum Materials Database"}, "ground_state": {"method": "r²SCAN", "program": "dft", "energy_above_hull_meV_per_atom": 0, "band_gap_eV": 0.0, "magnetic_order": "ferromagnetic", "kind_of_order_is_decided_in_this_method": false}, "notes_on_the_results": {"notes": ["Neither spin has a gap at the Fermi level in HSE06.", "The remaining notes are on the crystal's structure and ground state.", "The magnetic order is undecided, since the lowest states are too close to rank with confidence."]}, "run_times": {"this_property": ["HSE06 single point with band energies, 2 runs (6 atoms, 144 k-points, bands at 1 k-point, spin-polarised): 17 to 64 s each on 16 vCPUs.", "PBEsol+U single point, 2 runs (6 atoms, 36 k-points, spin-polarised): 8 to 9 s each on 4 vCPUs (Intel Xeon).", "PBEsol+U search for the lowest filling of the orbitals (6 atoms, 36 k-points, spin-polarised, light settings): 5 s on 4 vCPUs (Intel Xeon).", "Together these used 23 vCPU-minutes."]}}